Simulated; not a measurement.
{"formula": "Sr2VCl6", "space_group": "P2_1/c", "property": "electric field gradients and quadrupole couplings", "method": {"name": "r²SCAN+U+rVV10 (U = 1 eV on V)", "program": "dft", "known_error": "In our tests on 74 crystals, none a known magnet or with a U, 83 quadrupole couplings lay typically 10% from the measured ones, but small ones can be far off, and in four salts with nearly degenerate d orbitals Fe's Mössbauer splittings were mostly 1.6 to 3 times too large."}, "notes": ["The gradients are for atoms at rest. Vzz is the tensor's principal value of largest size. A coupling is the size of eQVzz/h, for the isotope's tabulated quadrupole moment Q (Stone, IAEA, INDC(NDS)-0833, 2021). A site's number counts its element's sites in the structure's order.", "The gradients are those of the magnetic state, whose order, uneven filling of the orbitals or slight distortion can give a site a gradient or an asymmetry that the structure's symmetry forbids. Where it makes a site's atoms differ, the largest is given. An NQR line leaves out the hyperfine field of that order, which would split it.", "The remaining notes are on the crystal's structure and ground state.", "In our tests on five chlorides and bromides, the gap in r²SCAN with a U was up to 1.5 eV too narrow.", "r²SCAN+U+rVV10 can choose the wrong magnetic order, or give one to a crystal that really has none."], "caution": "Some of these results are doubtful; see the notes after them.", "structure": {"cell": {"a": 6.415, "b": 7.493, "c": 11.127, "beta": 123.93}, "sites": [["Sr", "4e", 0.2844, 0.1082, 0.7454], ["V", "2a", 0, 0, 0], ["Cl", "4e", 0.144, 0.0273, 0.2558], ["Cl", "4e", 0.212, 0.7015, 0.0547], ["Cl", "4e", 0.378, 0.1675, 0.0543]], "relaxed_in": "r²SCAN+U+rVV10 (U = 1 eV on V)", "starting_structure": "a calculated one from the Alexandria database"}, "values": {"sites": {"Sr": {"Vzz_1e21_V_per_m2": -2.93, "asymmetry": 0.41, "isotope": "87Sr", "quadrupole_coupling_size_MHz": 21.6, "highest_NQR_line_MHz": 3.55}, "V": {"Vzz_1e21_V_per_m2": -1.41, "asymmetry": 0.81, "isotope": "51V", "quadrupole_coupling_size_MHz": 1.77, "highest_NQR_line_MHz": 0.353}, "Cl1": {"Vzz_1e21_V_per_m2": 3.77, "asymmetry": 0.92, "Vzz_axis": "along c", "isotope": "35Cl", "quadrupole_coupling_size_MHz": 7.44, "highest_NQR_line_MHz": 4.21}, "Cl2": {"Vzz_1e21_V_per_m2": -6.12, "asymmetry": 0.78, "Vzz_axis": "at 76° to its shortest bond (to V)", "isotope": "35Cl", "quadrupole_coupling_size_MHz": 12.1, "highest_NQR_line_MHz": 6.63}, "Cl3": {"Vzz_1e21_V_per_m2": 2.87, "asymmetry": 0.79, "Vzz_axis": "towards a neighbouring V", "isotope": "35Cl", "quadrupole_coupling_size_MHz": 5.66, "highest_NQR_line_MHz": 3.11}}}, "ground_state": {"method": "r²SCAN+U+rVV10", "program": "dft", "energy_above_hull_meV_per_atom": 0, "magnetic_order": "ferromagnetic", "kind_of_order_is_decided_in_this_method": false}, "notes_on_the_results": {"notes": ["By Löwdin's projections, Cl1's p orbital along the axis of Vzz holds 1.79 electrons, and the two across it 1.85 each on average; Cl2's p orbital along the axis of Vzz holds 1.89 electrons, and the two across it 1.81 each on average; Cl3's p orbital along the axis of Vzz holds 1.80 electrons, and the two across it 1.84 each on average. These counts move charge from anions to cations, so they compare only between sites with like neighbours, and to about 0.03 electron. In our tests an imbalance of under 0.2 electron followed the gradient poorly.", "Where the asymmetry is near 1, Vzz's sign and axis say little.", "The remaining notes are on the crystal's structure and ground state.", "The magnetic order is undecided, since the lowest states are too close to rank with confidence.", "The gap depends on the order: in r²SCAN+U+rVV10 and on the same k-points, another state, with opposed spins and no net moment, has a gap that is 0.12 eV wider."]}, "run_times": {"this_property": ["r²SCAN+U+rVV10 single point with electric field gradients (18 atoms, 96 k-points, spin-polarised): 51 s on 16 vCPUs (Intel Xeon).", "r²SCAN+U+rVV10 single point (18 atoms, 96 k-points, spin-polarised): 40 s on 16 vCPUs (Intel Xeon).", "Together these used 24 vCPU-minutes."]}}